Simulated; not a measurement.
{"formula": "CeP5", "space_group": "P2_1/m", "property": "magnetic ground state among collinear orders", "method": {"name": "r²SCAN", "program": "dft", "known_error": "On compounds of Ce, Yb and the actinides in our tests, it told rightly whether a magnet has a net moment or is an antiferromagnet in 29 of 41, and gave moments to 30 of 43 that have no magnetic order."}, "notes": ["The moments are spins alone, and a site's is that within a sphere whose radius is about 0.4 of its atom's shortest bond.", "The measured crystal that matches it was made under high pressure, and may be only metastable at normal pressure.", "r²SCAN leaves the 4f electron of trivalent Ce at the Fermi level, which can make an insulator a metal. A partly filled 4f shell has several states in r²SCAN, and a calculation can end in one that is up to 0.1 eV per atom above the lowest.", "In our tests on intermetallic compounds and pnictides of trivalent Ce, HSE06 closed so narrow a gap in about half, and widened it in most others. So the gap in r²SCAN can be too wide as well as too narrow, and the crystal may be a metal.", "The moment on Ce is the spin alone, without the orbital moment, which opposes the spin and is usually larger."], "caution": "Some of these results are doubtful; see the notes after them.", "structure": {"cell": {"a": 4.924, "b": 9.637, "c": 5.545, "beta": 105.11}, "sites": [["Ce", "2e", 0.0347, 0.25, 0.3712], ["P", "2e", 0.2895, 0.25, 0.9264], ["P", "4f", 0.2937, 0.5402, 0.3914], ["P", "4f", 0.3803, 0.5905, 0.0377]], "relaxed_in": "r²SCAN", "starting_structure": "a measured one from the Crystallography Open Database"}, "values": {"magnetic_order": "antiferromagnetic", "kind_of_order_is_decided_in_this_method": false, "net_moment_μB_per_formula_unit": 0.0, "site_moments_μB": {"Ce": [0.95, -0.95]}, "list_of_orders": [{"order": "the ground state's order (spins opposed in all of the Ce–Ce pairs at 4.92 Å, half at 5.06 Å and none at 5.55 Å)", "energy_meV_per_magnetic_atom": -3.6}, {"order": "spins opposed in all of the Ce–Ce pairs at 4.92 Å, none at 5.06 Å and none at 5.55 Å", "energy_meV_per_magnetic_atom": -3.5}, {"order": "spins opposed in all of the Ce–Ce pairs at 4.92 Å, half at 5.06 Å and all at 5.55 Å", "energy_meV_per_magnetic_atom": -2.9}, {"order": "spins opposed in all of the Ce–Ce pairs at 4.92 Å, all at 5.06 Å and none at 5.55 Å", "energy_meV_per_magnetic_atom": -2.2}, {"order": "parallel spins", "energy_meV_per_magnetic_atom": 0}]}, "ground_state": {"method": "r²SCAN", "program": "dft", "energy_above_hull_meV_per_atom": 0}, "notes_on_the_results": {"notes": ["By their coarse meshes of k-points, the list's energies can be several meV off.", "The magnetic order is undecided, since the lowest states are too close to rank with confidence. One of them has a net moment of 1.0 μB per formula unit, and the values are for another. Spins are opposed in all of the Ce–Ce pairs at 4.92 Å and in half at 5.06 Å. The spins form alternating (1 1 −2) layers, 2.6 Å apart.", "This is the lowest state found from 13 collinear starts. The list's distances and energies, per Ce, are from rougher runs with fewer k-points, on the structure relaxed from parallel spins. With the full k-points, and relaxed only where that promised a gain, this state lies 1.7 meV per Ce below parallel spins. Relaxing this order promised next to no gain, so its structure is the one to which the parallel start relaxed. The list leaves out further states, from −2.0 up."]}}